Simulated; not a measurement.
{"formula": "Sc6Bi5Te", "space_group": "C2/m", "property": "plasma frequency and Fermi velocity", "method": {"name": "r²SCAN+rVV10", "program": "The DFT code and BoltzTraP2 26.3.1", "known_error": "In our tests on 28 metals, its plasma frequencies missed the measured ones by 13% in the median and were mostly too high, most of all in the magnets Fe and FeSn, at 1.7 and 2.6 times the measured."}, "notes": ["BoltzTraP2 interpolated the bands from 205 irreducible k-points. The sums over the Fermi surface are at 300 K, without spin–orbit coupling. The plasma frequency is Drude's, unscreened. All electrons are taken to have one mean free path λ, which isn't calculated. Correlations that make electrons heavier are left out."], "values": {"plasma_frequency_eV": 2.93, "rms_fermi_velocity_1e5_m_per_s": 5.77, "resistivity_times_mean_free_path_1e-16_ohm_m2": 33.9, "lowest_plasma_frequency_eV": 2.88, "highest_plasma_frequency_eV": 3.0, "resistivity_times_mean_free_path_along_best_axis_1e-16_ohm_m2": 31.8, "resistivity_times_mean_free_path_along_worst_axis_1e-16_ohm_m2": 35.2}, "structure": {"cell": {"a": 7.298, "b": 12.656, "c": 7.299, "beta": 109.45}, "sites": [["Sc", "4i", 0.2486, 0, 0.7513], ["Sc", "8j", 0.2488, 0.1675, 0.249], ["Bi", "2a", 0, 0, 0], ["Bi", "4g", 0, 0.3338, 0], ["Bi", "4h", 0, 0.1667, 0.5], ["Te", "2d", 0, 0.5, 0.5]], "relaxed_in": "r²SCAN+rVV10", "starting_structure": "a calculated one from the Alexandria database"}, "ground_state": {"method": "r²SCAN+rVV10", "program": "dft", "energy_above_hull_meV_per_atom": 5, "magnetic_order": "none"}, "notes_on_the_results": {"notes": ["The plasma frequency is 3.00 eV at 2° from a, 2.90 along b and 2.88 at 2° from the normal to the ab plane, with a root mean square of 2.93.", "The resistivity times λ is 31.8 × 10⁻¹⁶ Ω m² at 6° from the normal to the bc plane, 34.9 at 6° from c and 35.2 along b, with a harmonic mean of 33.9."]}, "run_times": {"this_property": ["r²SCAN+rVV10 single point with band energies, 3 runs (12 atoms, 160 k-points): from 15 s (bands at 88 k-points) to 23 s (bands at 320 k-points) on 16 vCPUs (AMD EPYC), summing to 58 s.", "BoltzTraP2, band interpolation and Boltzmann transport, 2 runs (12 atoms): 3 s (7 bands, 88 irreducible k-points) and 3 s (6 bands, 205 irreducible k-points) on 4 vCPUs (AMD EPYC).", "Together these used 16 vCPU-minutes."]}}